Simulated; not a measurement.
{"formula": "Cs2TlTaO4", "space_group": "Imm2", "property": "electric field gradients and quadrupole couplings", "method": {"name": "r²SCAN", "program": "dft", "known_error": "In our tests on 74 crystals, 83 quadrupole couplings of various elements lay typically 10% from the measured ones, and within 25% four times in five, though small ones can be far off."}, "notes": ["The gradients are for atoms at rest. Vzz is the tensor's principal value of largest size. A coupling is the size of eQVzz/h, for the isotope's tabulated quadrupole moment Q (Stone, IAEA, INDC(NDS)-0833, 2021). A site's number counts its element's sites in the structure's order.", "Spin–orbit coupling is left out, which can move the gradients at and beside Tl and Ta. In our tests it moved some heavy elements' by next to nothing, and Bi's in Bi₂Se₃ by over half.", "We haven't compared a gradient at Tl with measurement, so the known error doesn't cover it.", "The remaining notes are on the crystal's structure and ground state.", "In a wide-gap oxide of Ti, V, Nb, Ta, Mo or W, the gap in r²SCAN is typically 0 to 15% below the measured edge of absorption, by our tests.", "With spin–orbit coupling a gap in r²SCAN is usually too narrow, so it needn't be nearer the real one than the gap without."], "caution": "Some of these results are doubtful; see the notes after them.", "structure": {"cell": {"a": 6.358, "b": 8.885, "c": 6.946}, "sites": [["Cs", "4d", 0, 0.2492, 0], ["Tl", "2a", 0, 0, 0.4584], ["Ta", "2b", 0, 0.5, 0.555], ["O", "4c", 0.2605, 0, 0.2103], ["O", "4d", 0, 0.3274, 0.4078]], "relaxed_in": "r²SCAN", "starting_structure": "a calculated one from the Open Quantum Materials Database"}, "values": {"sites": {"Cs": {"Vzz_1e21_V_per_m2": 8.91, "asymmetry": 0.62, "isotope": "133Cs", "quadrupole_coupling_size_MHz": 0.739, "highest_NQR_line_MHz": 0.152}, "Tl": {"Vzz_1e21_V_per_m2": -23.3, "asymmetry": 0.82}, "Ta": {"Vzz_1e21_V_per_m2": -9.83, "asymmetry": 0.1, "isotope": "181Ta", "quadrupole_coupling_size_MHz": 754, "highest_NQR_line_MHz": 161}, "O1": {"Vzz_1e21_V_per_m2": 2.47, "asymmetry": 0.46, "Vzz_axis": "at 16° to its shortest bond (to Ta)", "isotope": "17O", "quadrupole_coupling_size_MHz": 1.53, "highest_NQR_line_MHz": 0.442}, "O2": {"Vzz_1e21_V_per_m2": -1.62, "asymmetry": 0.28, "Vzz_axis": "at 35° to its shortest bond (to Ta)", "isotope": "17O", "quadrupole_coupling_size_MHz": 1.0, "highest_NQR_line_MHz": 0.296}}}, "ground_state": {"method": "r²SCAN", "program": "dft", "energy_above_hull_meV_per_atom": 5, "magnetic_order": "none"}, "notes_on_the_results": {"notes": ["By Löwdin's projections, O1's p orbital along the axis of Vzz holds 1.57 electrons, and the two across it 1.67 each on average; O2's p orbital along the axis of Vzz holds 1.63 electrons, and the two across it 1.63 each on average. These counts move charge from anions to cations, so they compare only between sites with like neighbours, and to about 0.03 electron. In our tests an imbalance of under 0.2 electron followed the gradient poorly.", "Where the asymmetry is near 1, Vzz's sign and axis say little."]}, "run_times": {"this_property": ["r²SCAN single point with electric field gradients (8 atoms, 192 k-points): 18 s on 4 vCPUs (Intel Xeon).", "r²SCAN single point (8 atoms, 192 k-points): 18 s on 4 vCPUs (Intel Xeon).", "Together these used 2.4 vCPU-minutes."]}}